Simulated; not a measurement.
{"subject": "A step of wet etching: the Ge–Si bond of Ge(SiH₃)(OH)₂–SiH₃, attacked in water by F⁻, with 4 further water molecules", "context": "The cluster is a free molecule that stands for one site of SiGe, with no lattice to hold it. The etchant is met in ammonium fluoride and buffered HF. Clusters and etchants are crossed systematically, so this needn't be a workable etch, and one step's rate isn't a film's etch rate.", "cluster_smiles": "[OH][Ge:1]([OH])([SiH3])[SiH3:2]", "etchant_smiles": "[F-:3]", "numbered_atoms": "1 is the centre, 2 leaves it, and 3 or an atom like it attacks. Protons on N, O, S and halogens are free to move, so the names are of the starting forms.", "total_charge": -1, "method": {"search": "A learned potential (OrbMol-v2), with a correction for the solvent that we fitted to DFT, searched at random for the complexes, intermediates and saddles, with protons passing directly or by way of the other molecules. It kept only paths on which the named etchant breaks the named bond, though a water may bind the centre too, and which leave the cluster's other bonds whole. So an attack by another of the molecules, on another bond or on a capping group may be faster. Most of that search ran on a quicker network that we taught to copy the potential, which then refined the lowest. All structures are closed shells, so no path by way of radicals, or of the solid's own electrons and holes, was searched.", "structures_and_vibrations": "B3LYP-D4 in PySCF, in a C-PCM continuum of water with SMD's radii (but at least 2 Å for metals), then converged the lowest candidates, followed each saddle downhill to both its ends by relaxations in short steps, and gave the vibrations, by differences of its forces. Its basis is def2-SVP on H to F, and def2-TZVP on heavier atoms without the main groups' f functions, with diffuse functions on N, chalcogens and halogens. Every structure, vibration and energy here is from DFT or beyond. ", "energies": "Final energies are single points by PySCF, in the def2-TZVPD basis with density fitting, in SMD's continuum of water at 25 °C, with SMD18's radii for Br and I and at least 2 Å for each metal. Elements past Kr have def2's scalar-relativistic core potentials, and there is no other relativity, no spin–orbit coupling and no counterpoise correction. The second continuum is C-PCM, with 1.2 times the van der Waals radii (1.32 Å for H, and at least 2.4 Å for metals) and no surface tensions. The values in a vacuum are on the same structures. There most ions with two or more negative charges don't bind their last electrons, which only the basis holds in. CCSD(T) is a composite estimate of its basis limit in a vacuum, with ωB97M-V's solvation energy added: Hartree–Fock in quadruple zeta, MP2's correlation extrapolated from triple and quadruple zeta (both by PySCF), and Psi4's DLPNO-CCSD(T) less its local MP2 in triple zeta, with its normal cut-offs, but for a tight one on pairs and looser ones on triples. The bases are jun-cc-pV(n+d)Z for H, B to F and Al to Cl, cc-pwCVnZ for the d block, and aug-cc-pwCVnZ less its highest diffuse shell for the heavier p block, with core potentials from Cu on. The d block's outer cores and the heavier p block's d shells are correlated, and other cores are frozen. On 14 small reactions of ours, the local approximation was 0.014 eV (0.6% of their mean size) from canonical CCSD(T) on average, and at most 0.04 eV (3%), and bound every complex a little too weakly.", "charges_and_bond_orders": "Charges, Wiberg's bond orders (both in intrinsic atomic orbitals) and frontier levels are ωB97M-V's in SMD. Atoms are numbered by their lines in that point's own structure, and angles are in degrees.", "free_energies": "A free energy adds to each method's energy the zero-point and thermal terms of a rigid rotor and harmonic oscillator, with Grimme's free-rotor entropy for soft modes, at 1 mol/L. Each state is the lowest arrangement that was found for it, with no symmetry number or entropy of conformers, so values are for one bond. Changes of conformer and of hydrogen bonds, the moves of protons away from an intermediate's centre or within the reactants' and products' complexes, and a metal's uptake of water are all taken to be fast.", "barriers_and_rates": "The barrier is the largest rise in free energy along the path, from the separate reactants, their complex, or any intermediate that is reached before that rise's top. B3LYP-D4, with estimated thermal terms, judges which minima off the path are so reached. But where such a minimum seemed deep enough to raise the barrier, and its way in lay within about 30 kJ/mol of that top, ωB97M-V at 25 °C settles it for all methods. Every method's barrier is along the path that is lowest by ωB97M-V, which needn't be its own lowest. Rates are Eyring's, with no tunnelling or recrossing. The continuum is that of pure water at 25 °C at every temperature, which is a rough stand-in for a hot or concentrated bath, and its own entropy is counted in the energy. Bringing molecules together costs a gas's entropy here, so a barrier from the separate reactants probably grows too fast with temperature, by roughly 15 kJ/mol in 100 K, and these rates give no reliable activation energy."}, "known_errors": "These calculations missed their check against measurements, in every method. On 31 measured rates of molecules in water, ωB97M-V's barriers are 13 kJ/mol (17%) off on average, which is over a hundredfold in rate. It orders 49 of 53 clearly different pairs of molecules' rates rightly, but its differences are about as far off as the measured ones are large. Against 19 etch rates of Si, Ge and their compounds, each taken as one site's barrier, it's 27 kJ/mol (30%) off, and orders only 16 of 21 clear pairs rightly, so it doesn't predict selectivities. Its 22 activation energies are 30 kJ/mol (51%) too low on average. No molecule tested an oxidation, fluoride's attack on Si, or any bond of Si or Ge but Si–O, and nothing tested HfO₂, ZrO₂, a low-k film or any III–V compound but AlN. For bonds of Ge, ωB97M-V rightly makes SiGe slower than Si in TMAH, but with a barrier 40 kJ/mol (46%) too high. That of Ge in H₂O₂ is 57 (83%) too high, which wrongly makes it slower than Si there, though it really etches far faster. In our own tests, three new searches in place of the one, with an earlier and less thorough way of following them up, moved 102 barriers by 4 kJ/mol (6%) on average, 13 of them by over 10, and by at most 26. Converging and vibrating the structures again in a triple-zeta basis on every atom moved 21 smaller cases' barriers by 1.2 kJ/mol (1.4%) on average, and by at most 4. The forces leave out the grid's response. Adding it, on a finer grid, moved 34 structures' free energies by 0.3 kJ/mol on average (0.4% of a typical barrier), and by at most 3.", "separate_reactants": {"about": "The zero of every level is the cluster alone at 1 mol/L, and the etchant together with its waters at 1 mol/L, each in the continuum. The etchant's waters are arranged as in a further search, for forms with fewer hydrogen bonds, whose softer vibrations lower the free energy. ", "cluster": {"centre": "Ge2", "centre's_charge": 0.85, "centre's_neighbours": [{"atoms": "Ge2–Si5", "group": "SiH₃, which leaves", "length_ang": 2.409, "bond_order": 0.93, "charge": 0.41}, {"atoms": "Ge2–O1", "group": "OH", "length_ang": 1.83, "bond_order": 0.74, "charge": -0.89, "hydrogen_bonds_accepted": 0, "angle_from_the_leaving_atom": 109}, {"atoms": "Ge2–O3", "group": "OH", "length_ang": 1.83, "bond_order": 0.74, "charge": -0.89, "hydrogen_bonds_accepted": 0, "angle_from_the_leaving_atom": 110}, {"atoms": "Ge2–Si4", "group": "SiH₃", "length_ang": 2.398, "bond_order": 0.96, "charge": 0.44, "angle_from_the_leaving_atom": 123}], "highest_filled_eV": -9.511, "lowest_empty_eV": 0.824}, "etchant_with_its_waters": {"molecules": "F⁻ + 4 H₂O", "highest_filled_eV": -11.175, "imaginary_modes_counted_as_real_per_cm": ["52i", "10i"]}}, "mechanism": "associative: the centre takes a new group, and the bond breaks afterwards", "lowest_path_found": [{"point": "the reactants' complex", "molecules": "GeSi₂H₈O₂ + F⁻ + 4 H₂O", "free_energy_at_25_C_kJ_per_mol": {"ωB97M-V": 37.1, "PBE0-D3(BJ)": 31.1, "r²SCAN-D4": 26.4, "LC-ωPBE-D3(BJ)": 41.4, "ωB97M-V in C-PCM": 25.4}, "energy_without_thermal_terms_by_ωB97M-V_kJ_per_mol": -49.4, "centre": "Ge2", "centre's_charge": 0.83, "centre's_neighbours": [{"atoms": "Ge2–Si5", "group": "SiH₃, which leaves", "length_ang": 2.407, "bond_order": 0.93, "charge": 0.41}, {"atoms": "Ge2–O1", "group": "OH", "length_ang": 1.829, "bond_order": 0.74, "charge": -0.87, "hydrogen_bonds_accepted": 1, "angle_from_the_leaving_atom": 108}, {"atoms": "Ge2–O3", "group": "OH", "length_ang": 1.822, "bond_order": 0.76, "charge": -0.87, "hydrogen_bonds_accepted": 1, "angle_from_the_leaving_atom": 108}, {"atoms": "Ge2–Si4", "group": "SiH₃", "length_ang": 2.399, "bond_order": 0.96, "charge": 0.43, "angle_from_the_leaving_atom": 122}]}, {"point": "saddle 1", "what": "Between the two ends of its descents, Ge2–F6 forms.", "unstable_mode_per_cm": "122i", "that_mode_mostly_changes": ["Ge2–F6"], "free_energy_at_25_C_kJ_per_mol": {"ωB97M-V": 49.0, "PBE0-D3(BJ)": 55.2, "r²SCAN-D4": 47.7, "LC-ωPBE-D3(BJ)": 58.0, "ωB97M-V in C-PCM": 44.3}, "energy_without_thermal_terms_by_ωB97M-V_kJ_per_mol": -32.2, "centre": "Ge2", "centre's_charge": 0.86, "centre's_neighbours": [{"atoms": "Ge2–Si5", "group": "SiH₃, which leaves", "length_ang": 2.385, "bond_order": 0.96, "charge": 0.44}, {"atoms": "Ge2–O1", "group": "OH", "length_ang": 1.862, "bond_order": 0.68, "charge": -0.92, "hydrogen_bonds_accepted": 0, "angle_from_the_leaving_atom": 102}, {"atoms": "Ge2–O3", "group": "OH", "length_ang": 1.845, "bond_order": 0.69, "charge": -0.84, "hydrogen_bonds_accepted": 1, "angle_from_the_leaving_atom": 108}, {"atoms": "Ge2–Si4", "group": "SiH₃", "length_ang": 2.393, "bond_order": 0.93, "charge": 0.42, "angle_from_the_leaving_atom": 125}, {"atoms": "Ge2–F6", "group": "F", "length_ang": 2.541, "bond_order": 0.11, "charge": -0.7, "hydrogen_bonds_accepted": 2, "angle_from_the_leaving_atom": 75}]}, {"point": "intermediate 1", "what": "an adduct", "molecules": "GeSi₂H₈O₂F⁻ + 4 H₂O", "free_energy_at_25_C_kJ_per_mol": {"ωB97M-V": 44.3, "PBE0-D3(BJ)": 48.5, "r²SCAN-D4": 39.8, "LC-ωPBE-D3(BJ)": 53.8, "ωB97M-V in C-PCM": 33.4}, "energy_without_thermal_terms_by_ωB97M-V_kJ_per_mol": -41.6, "centre": "Ge2", "centre's_charge": 0.88, "centre's_neighbours": [{"atoms": "Ge2–Si5", "group": "SiH₃, which leaves", "length_ang": 2.391, "bond_order": 0.94, "charge": 0.41}, {"atoms": "Ge2–O1", "group": "OH", "length_ang": 1.851, "bond_order": 0.68, "charge": -0.85, "hydrogen_bonds_accepted": 1, "angle_from_the_leaving_atom": 117}, {"atoms": "Ge2–O3", "group": "OH", "length_ang": 1.914, "bond_order": 0.59, "charge": -0.88, "hydrogen_bonds_accepted": 1, "angle_from_the_leaving_atom": 97}, {"atoms": "Ge2–Si4", "group": "SiH₃", "length_ang": 2.393, "bond_order": 0.94, "charge": 0.41, "angle_from_the_leaving_atom": 125}, {"atoms": "Ge2–F6", "group": "F", "length_ang": 2.159, "bond_order": 0.26, "charge": -0.7, "hydrogen_bonds_accepted": 1, "angle_from_the_leaving_atom": 82}]}, {"point": "saddle 2", "what": "Between the two ends of its descents, Ge2–Si5 breaks.", "unstable_mode_per_cm": "66i", "that_mode_mostly_changes": ["Ge2–Si5"], "free_energy_at_25_C_kJ_per_mol": {"ωB97M-V": 136.3, "PBE0-D3(BJ)": 134.3, "r²SCAN-D4": 131.1, "LC-ωPBE-D3(BJ)": 156.3, "ωB97M-V in C-PCM": 119.9}, "energy_without_thermal_terms_by_ωB97M-V_kJ_per_mol": 52.5, "centre": "Ge2", "centre's_charge": 1.32, "centre's_neighbours": [{"atoms": "Ge2–Si5", "group": "SiH₃, which leaves", "length_ang": 3.545, "bond_order": 0.12, "charge": -0.28}, {"atoms": "Ge2–O1", "group": "OH", "length_ang": 1.809, "bond_order": 0.73, "charge": -0.85, "hydrogen_bonds_accepted": 1, "angle_from_the_leaving_atom": 70}, {"atoms": "Ge2–O3", "group": "OH", "length_ang": 1.793, "bond_order": 0.78, "charge": -0.85, "hydrogen_bonds_accepted": 1, "angle_from_the_leaving_atom": 93}, {"atoms": "Ge2–Si4", "group": "SiH₃", "length_ang": 2.38, "bond_order": 0.92, "charge": 0.44, "angle_from_the_leaving_atom": 73}, {"atoms": "Ge2–F6", "group": "F", "length_ang": 1.809, "bond_order": 0.57, "charge": -0.61, "hydrogen_bonds_accepted": 0, "angle_from_the_leaving_atom": 163}]}, {"point": "intermediate 2", "what": "an intermediate with the bond broken and a new group on the centre", "molecules": "GeSiH₅O₂F + SiH₃⁻ + 4 H₂O", "free_energy_at_25_C_kJ_per_mol": {"ωB97M-V": 132.3, "PBE0-D3(BJ)": 130.0, "r²SCAN-D4": 125.7, "LC-ωPBE-D3(BJ)": 151.4, "ωB97M-V in C-PCM": 117.3}, "energy_without_thermal_terms_by_ωB97M-V_kJ_per_mol": 52.0, "centre": "Ge2", "centre's_charge": 1.35, "centre's_neighbours": [{"atoms": "Ge2–Si5", "group": "SiH₃, which leaves", "length_ang": 3.931, "bond_order": 0.03, "charge": -0.28}, {"atoms": "Ge2–O1", "group": "OH", "length_ang": 1.794, "bond_order": 0.76, "charge": -0.86, "hydrogen_bonds_accepted": 1, "angle_from_the_leaving_atom": 57}, {"atoms": "Ge2–O3", "group": "OH", "length_ang": 1.789, "bond_order": 0.79, "charge": -0.86, "hydrogen_bonds_accepted": 1, "angle_from_the_leaving_atom": 102}, {"atoms": "Ge2–Si4", "group": "SiH₃", "length_ang": 2.39, "bond_order": 0.92, "charge": 0.43, "angle_from_the_leaving_atom": 71}, {"atoms": "Ge2–F6", "group": "F", "length_ang": 1.792, "bond_order": 0.6, "charge": -0.59, "hydrogen_bonds_accepted": 0, "angle_from_the_leaving_atom": 150}]}, {"point": "saddle 3", "what": "Between the two ends of its descents, H12 moves from O3 to O9 and H23 moves from O9 to Si5.", "unstable_mode_per_cm": "1236i", "that_mode_mostly_changes": ["O9–H23", "Si5–H23"], "free_energy_at_25_C_kJ_per_mol": {"ωB97M-V": 150.1, "PBE0-D3(BJ)": 143.7, "r²SCAN-D4": 129.6, "LC-ωPBE-D3(BJ)": 163.4, "ωB97M-V in C-PCM": 132.6}, "energy_without_thermal_terms_by_ωB97M-V_kJ_per_mol": 83.8, "centre": "Ge2", "centre's_charge": 1.36, "centre's_neighbours": [{"atoms": "Ge2–Si5", "group": "SiH₃, which leaves", "length_ang": 4.116, "bond_order": 0, "charge": 0.02}, {"atoms": "Ge2–O1", "group": "OH", "length_ang": 1.778, "bond_order": 0.82, "charge": -0.9, "hydrogen_bonds_accepted": 0, "angle_from_the_leaving_atom": 72}, {"atoms": "Ge2–O3", "group": "OH", "length_ang": 1.786, "bond_order": 0.78, "charge": -0.88, "hydrogen_bonds_accepted": 1, "angle_from_the_leaving_atom": 88}, {"atoms": "Ge2–Si4", "group": "SiH₃", "length_ang": 2.396, "bond_order": 0.92, "charge": 0.43, "angle_from_the_leaving_atom": 70}, {"atoms": "Ge2–F6", "group": "F", "length_ang": 1.801, "bond_order": 0.58, "charge": -0.6, "hydrogen_bonds_accepted": 0, "angle_from_the_leaving_atom": 173}], "other_changing_bonds": [{"atoms": "O3–H12", "length_ang": 1.022, "bond_order": 0.66}, {"atoms": "Si5–H23", "length_ang": 1.824, "bond_order": 0.59}, {"atoms": "O9–H23", "length_ang": 1.275, "bond_order": 0.37}]}, {"point": "the products' complex", "molecules": "GeSiH₆O₃F⁻ + SiH₄ + 3 H₂O", "free_energy_at_25_C_kJ_per_mol": {"ωB97M-V": 9.7, "PBE0-D3(BJ)": 32.6, "r²SCAN-D4": 12.2, "LC-ωPBE-D3(BJ)": 25.2, "ωB97M-V in C-PCM": 4.8}, "energy_without_thermal_terms_by_ωB97M-V_kJ_per_mol": -62.6, "centre": "Ge2", "centre's_charge": 1.33, "centre's_neighbours": [{"atoms": "Ge2–Si5", "group": "SiH₄, which leaves", "length_ang": 4.292, "bond_order": 0, "charge": 0.58}, {"atoms": "Ge2–O1", "group": "OH", "length_ang": 1.881, "bond_order": 0.6, "charge": -0.89, "hydrogen_bonds_accepted": 1}, {"atoms": "Ge2–O3", "group": "OH", "length_ang": 1.833, "bond_order": 0.68, "charge": -0.83, "hydrogen_bonds_accepted": 1}, {"atoms": "Ge2–Si4", "group": "SiH₃", "length_ang": 2.385, "bond_order": 0.91, "charge": 0.4}, {"atoms": "Ge2–F6", "group": "F", "length_ang": 2.053, "bond_order": 0.32, "charge": -0.67, "hydrogen_bonds_accepted": 1}, {"atoms": "Ge2–O10", "group": "OH", "length_ang": 1.82, "bond_order": 0.72, "charge": -0.89, "hydrogen_bonds_accepted": 0}]}], "barrier": {"at_25_C_kJ_per_mol": {"ωB97M-V": 150.1, "PBE0-D3(BJ)": 143.7, "r²SCAN-D4": 131.1, "LC-ωPBE-D3(BJ)": 163.4, "ωB97M-V in C-PCM": 132.6}, "range_over_the_methods_kJ_per_mol": 32.3, "that_range_as_percent_of_ωB97M-V's_barrier": 22, "by_ωB97M-V_it_runs": "from the separate reactants to saddle 3", "its_parts_by_ωB97M-V_kJ_per_mol": {"energy_in_a_vacuum": -13.7, "the_continuum": 97.6, "zero_point_energy": -3.0, "thermal_enthalpy": -8.2, "minus_T_times_entropy": 77.5}, "the_same_rise_by_the_structures'_B3LYP-D4_kJ_per_mol": 154.4}, "rates": [{"celsius": 25, "barrier_by_ωB97M-V_kJ_per_mol": 150.1, "log10_of_the_rate_per_second_with_1_mol_per_L_of_etchant": {"ωB97M-V": -13.5, "PBE0-D3(BJ)": -12.4, "r²SCAN-D4": -10.2, "LC-ωPBE-D3(BJ)": -15.8, "ωB97M-V in C-PCM": -10.4}, "log10_of_the_dilute_rate_constant_from_the_separate_reactants_by_ωB97M-V_L_per_mol_s": -13.5}, {"celsius": 80, "barrier_by_ωB97M-V_kJ_per_mol": 163.6, "log10_of_the_rate_per_second_with_1_mol_per_L_of_etchant": {"ωB97M-V": -11.3, "PBE0-D3(BJ)": -10.4, "r²SCAN-D4": -8.5, "LC-ωPBE-D3(BJ)": -13.3, "ωB97M-V in C-PCM": -8.7}}], "net_reaction": {"about": "That bond's reaction with the neutral reagent, between separate molecules in the continuum with no explicit water, each at 1 mol/L but for water, which is pure. Against eight measured equilibria, ωB97M-V's net reactions are 28 kJ/mol (109%) too favourable for the four in which HF replaces a borate's OH, and 6 (47%) off on average for the rest. Against the NBS tables (Wagman et al., J. Phys. Chem. Ref. Data 11, Suppl. 2, 1982), ωB97M-V in SMD hydrates a lone HF 14 kJ/mol (43%) too weakly, and a water 4 kJ/mol (16%) too strongly, which by itself makes the side with HF too high.", "smiles": "F + [OH][Ge]([OH])([SiH3])[SiH3] >> [OH][Ge]([OH])([F])[SiH3] + [SiH4]", "free_energy_at_25_C_kJ_per_mol": {"ωB97M-V": -73.9, "PBE0-D3(BJ)": -56.6, "r²SCAN-D4": -72.8, "LC-ωPBE-D3(BJ)": -64.5, "CCSD(T)": -65.0, "ωB97M-V in C-PCM": -73.4}, "energy_without_thermal_terms_by_ωB97M-V_kJ_per_mol": -66.2}, "other_saddles_or_held_points": {"about": "These are the structures' own B3LYP-D4 energies, with no thermal terms, above the reactants' complex. None is on the paths above.", "list": [{"between": ["the reactants' complex", "an adduct"], "is_a_saddle": true, "energy_kJ_per_mol": 83.8, "changing_bonds_ang": ["Ge–O 2.08", "F–H 1.15", "O–H 1.34", "O–H 1.20", "O–H 1.11"]}]}, "starts_in_the_search": 8606, "series": ["Ge–SiH₃, with OH or SiH₃ on the centre, in which what changes is the number of SiH₃ groups on the centre", "Ge(SiH₃)–SiH₃, with H or OH on the centre, in which what changes is the number of OH groups on the centre", "Ge(SiH₃)–SiH₃, with OH or F on the centre, in which what changes is the number of F groups on the centre", "M(OH)₂ with two M′H₃ groups, one of which leaves, in which what changes is the elements M and M′", "Ge(SiH₃)(OH)₂–SiH₃ with each etchant"], "structures_ang": {"the separate cluster": ["O -0.869 -1.745 0.795", "Ge -0.064 -0.153 0.389", "O 0.074 0.758 1.970", "Si 2.197 -0.765 -0.128", "Si -1.464 1.079 -1.136", "H -1.830 -1.659 0.901", "H -0.764 1.171 2.234", "H 2.761 -1.532 1.010", "H 2.994 0.466 -0.354", "H 2.204 -1.599 -1.355", "H -0.835 2.392 -1.423", "H -1.609 0.303 -2.392", "H -2.795 1.282 -0.510"], "the reactants' complex": ["O -0.838 -1.342 -0.644", "Ge 0.923 -0.865 -0.785", "O 1.096 0.733 0.071", "Si 1.262 -0.377 -3.109", "Si 2.243 -2.503 0.386", "F 0.181 0.608 2.487", "O -1.522 2.537 2.183", "O -2.443 0.704 -1.639", "O -0.779 2.675 -0.513", "O -1.307 -1.454 2.051", "H -1.113 2.755 0.410", "H 0.808 0.671 1.030", "H 0.495 0.842 -3.466", "H 0.795 -1.525 -3.925", "H 2.707 -0.149 -3.355", "H 2.020 -3.843 -0.213", "H 1.844 -2.522 1.815", "H 3.681 -2.147 0.276", "H -1.237 3.282 2.732", "H -0.856 1.812 2.357", "H -1.931 -0.071 -1.312", "H -1.933 1.467 -1.285", "H -0.046 2.019 -0.415", "H -2.215 -1.208 2.283", "H -0.752 -0.650 2.272", "H -1.085 -1.450 0.311"], "saddle 1": ["O -2.986 -0.471 -1.769", "Ge -1.363 0.169 -1.122", "O -0.885 -1.212 0.004", "Si 0.103 0.335 -3.006", "Si -2.067 2.016 0.213", "F 0.795 1.191 -0.249", "O 2.438 -2.134 1.924", "O 2.847 -0.372 -0.199", "O 1.138 1.373 2.357", "O -0.134 -1.161 2.581", "H -2.868 -1.153 -2.448", "H -0.988 -2.078 -0.421", "H -0.572 -0.191 -4.225", "H 0.448 1.758 -3.247", "H 1.338 -0.455 -2.783", "H -1.440 3.266 -0.278", "H -1.708 1.789 1.632", "H -3.545 2.164 0.118", "H 1.549 -1.878 2.247", "H 2.596 -1.526 1.164", "H 2.873 -0.841 -1.046", "H 2.044 0.226 -0.259", "H 1.013 1.368 1.373", "H 0.688 0.549 2.631", "H -0.495 -1.197 1.656", "H -0.821 -1.535 3.152"], "intermediate 1": ["O -0.327 -1.365 0.784", "Ge -0.789 0.417 0.973", "O -2.398 0.183 -0.038", "Si -1.609 0.928 3.162", "Si 0.263 1.976 -0.502", "F 1.124 0.526 1.967", "O 0.146 -1.907 -1.849", "O 3.271 -0.554 0.832", "O -2.022 -0.346 -2.645", "O 2.740 -1.106 -1.902", "H 0.502 -1.502 1.270", "H -3.009 -0.444 0.377", "H -1.131 -0.100 4.123", "H -1.099 2.257 3.589", "H -3.096 0.963 3.210", "H 1.484 1.377 -1.093", "H 0.650 3.183 0.273", "H -0.636 2.406 -1.607", "H -0.021 -1.774 -0.883", "H -0.545 -1.349 -2.274", "H 3.050 -0.729 -0.108", "H 2.463 -0.141 1.224", "H -2.209 -0.125 -1.690", "H -1.839 0.506 -3.068", "H 3.248 -1.885 -2.173", "H 1.790 -1.392 -1.949"], "saddle 2": ["O -0.511 0.397 1.832", "Ge 1.157 -0.106 1.348", "O 1.611 0.594 -0.239", "Si 1.944 -2.322 1.713", "Si -1.221 -2.320 -0.068", "F 2.012 1.024 2.472", "O 1.060 3.230 -0.406", "O -1.461 2.575 0.347", "O -2.135 1.248 -1.989", "O 0.198 -0.126 -2.481", "H -1.070 -0.328 1.459", "H 1.467 1.582 -0.276", "H 3.318 -2.253 2.277", "H 1.962 -3.021 0.411", "H 1.022 -2.955 2.679", "H -2.624 -2.051 -0.604", "H -0.558 -2.592 -1.420", "H -1.430 -3.777 0.327", "H 0.119 3.117 -0.107", "H 1.486 3.761 0.284", "H -1.171 1.839 0.932", "H -1.313 0.734 -2.193", "H -1.753 2.119 -0.479", "H -2.809 0.575 -1.809", "H -0.039 -1.057 -2.322", "H 0.738 0.114 -1.688"], "intermediate 2": ["O -0.462 0.397 1.703", "Ge 1.281 0.080 1.423", "O 1.800 0.805 -0.128", "Si 2.042 -2.171 1.679", "Si -1.573 -2.371 0.284", "F 1.986 1.188 2.642", "O 0.987 3.372 -0.299", "O -1.523 2.482 0.202", "O -1.902 1.204 -2.225", "O 0.336 -0.395 -2.180", "H -0.947 -0.427 1.361", "H 1.541 1.766 -0.216", "H 1.777 -2.869 0.403", "H 1.286 -2.763 2.803", "H 3.495 -2.132 1.973", "H -3.008 -2.452 -0.228", "H -0.895 -2.627 -1.067", "H -1.464 -3.801 0.799", "H 0.026 3.159 -0.152", "H 1.034 3.733 -1.197", "H -1.197 1.752 0.779", "H -1.109 0.611 -2.241", "H -1.732 2.036 -0.654", "H -2.663 0.604 -2.221", "H -0.014 -1.202 -1.758", "H 0.897 0.020 -1.484"], "saddle 3": ["O 0.079 -1.667 -1.010", "Ge -1.424 -0.722 -0.919", "O -1.066 1.027 -0.924", "Si -3.060 -1.527 0.636", "Si 0.198 -0.887 2.861", "F -2.128 -0.859 -2.571", "O 2.980 1.141 0.078", "O 0.358 1.677 -3.173", "O 0.541 1.588 1.030", "O 2.091 -0.252 -2.129", "H 0.828 -1.159 -1.436", "H -0.467 1.296 -0.141", "H -2.941 -0.729 1.875", "H -2.822 -2.966 0.878", "H -4.378 -1.308 -0.006", "H -0.460 -2.100 2.243", "H -0.598 -0.741 4.139", "H 1.487 -1.487 3.379", "H 2.089 1.356 0.486", "H 3.425 0.578 0.729", "H -0.202 1.537 -2.369", "H 0.697 2.581 -3.091", "H 0.374 0.591 1.807", "H 0.349 2.370 1.572", "H 2.476 0.219 -1.349", "H 1.572 0.443 -2.594"], "the products' complex": ["O 0.624 0.697 1.830", "Ge 1.045 -0.386 0.349", "O -0.619 -0.179 -0.392", "Si 1.657 -2.369 1.525", "Si -0.999 2.939 -1.438", "F 1.458 -1.494 -1.329", "O -2.699 -1.269 0.993", "O -1.315 -0.535 3.350", "O 1.004 -0.371 -3.694", "O 2.246 0.810 -0.312", "H 0.303 1.572 1.560", "H -0.624 -0.579 -1.275", "H 1.673 -2.155 2.994", "H 3.007 -2.794 1.081", "H 0.674 -3.430 1.194", "H -0.503 2.972 -0.042", "H -1.218 4.335 -1.898", "H -2.286 2.208 -1.510", "H -3.475 -0.716 0.822", "H -1.971 -0.861 0.457", "H -0.598 -0.056 2.867", "H -1.899 -0.838 2.621", "H 1.180 -0.789 -2.816", "H 0.715 0.528 -3.477", "H 2.616 0.458 -1.136", "H 0.004 2.302 -2.324"]}, "run_times": ["search by a learned potential (OrbMol-v2) plus a model of solvation (26 atoms): 585 s on 32 vCPUs (AMD EPYC).", "convergence of saddles, with the descents to their ends, by B3LYP-D4 in C-PCM water, in PySCF, 5 runs (26 atoms): 101 to 758 s each on 8 vCPUs (AMD EPYC, Intel Xeon).", "relaxation of the lowest candidates by B3LYP-D4 in C-PCM water, in PySCF, 4 runs (26 atoms): 357 to 425 s each on 8 vCPUs (AMD EPYC).", "vibrations by B3LYP-D4 in C-PCM water, in PySCF, 8 runs (13 to 26 atoms): 110 to 1,551 s each on 16 vCPUs (AMD EPYC, Intel Xeon).", "search by a learned potential (OrbMol-v2) plus a model of solvation, 2 runs (13 atoms): 35 to 417 s each on 16 vCPUs (AMD EPYC).", "relaxation of the lowest candidates by B3LYP-D4 in C-PCM water, in PySCF, 5 runs (2 to 13 atoms): 12 to 128 s each on 4 vCPUs (AMD EPYC, Intel Xeon).", "vibrations by B3LYP-D4 in C-PCM water, in PySCF, 4 runs (2 to 13 atoms): 7 to 176 s each on 4 vCPUs (AMD EPYC).", "search by a learned potential (OrbMol-v2) plus a model of solvation, 3 runs (2 to 10 atoms): 11 to 65 s each on 4 vCPUs (AMD EPYC).", "def2-TZVPD single points in PySCF, in four functionals in SMD water, and in ωB97M-V also in C-PCM and a vacuum, 12 runs (2 to 26 atoms): 11 to 1,491 s each on 4 vCPUs (AMD EPYC, Intel Xeon)."]}